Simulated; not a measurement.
{"formula": "NaGaSiO4", "space_group": "P6_3", "property": "electronic permittivity and Born charges", "method": {"name": "HSE06 perturbation theory, with the ions held, on the structure from r²SCAN", "program": "dft", "known_error": "In our tests of HSE06 on 19 crystals without moments, the electronic permittivity was typically 2% from the measured one, and at worst 35% too low."}, "notes": ["The indices and the reflectance, at normal incidence, hold well below the gap and above the vibrations, and the polarisability is by Clausius and Mossotti's relation. A single permittivity is a mean over directions, and the single index and the reflectance follow from the mean electronic permittivity. The principal indices are listed lowest first, and the birefringence is their spread.", "Tensors have x along a and y in the plane of a and b, and a Born tensor is that of the atom at its site's listed position, with a row for each direction of the field. An element's sites are numbered in the structure's order.", "The structure's stability wasn't tested in HSE06.", "The remaining notes are on the crystal's structure and ground state.", "The gap in r²SCAN is typically 20 to 30% too narrow, by our tests."], "values": {"electronic_permittivity": 2.5, "refractive_index": 1.58, "principal_refractive_indices": [1.568, 1.586, 1.586], "birefringence": 0.019, "reflectance_below_the_gap": 0.051, "electronic_polarisability_Å3_per_formula_unit": 7.19, "electronic_permittivity_tensor": [[2.52, 0, 0], [0, 2.52, 0], [0, 0, 2.46]], "born_charges_e": [{"site": "Na1", "mean": 1.15, "tensor": [[1.15, -0.02, 0], [0.02, 1.15, 0], [0, 0, 1.16]]}, {"site": "Na2", "mean": 1.15, "tensor": [[1.13, 0.01, 0], [-0.01, 1.13, 0], [0, 0, 1.2]]}, {"site": "Na3", "mean": 1.06, "tensor": [[1.11, 0.04, 0], [-0.04, 1.11, 0], [0, 0, 0.97]]}, {"site": "Ga", "mean": 2.77, "tensor": [[2.88, 0.13, -0.15], [-0.2, 2.72, -0.02], [0.18, 0.11, 2.71]]}, {"site": "Si", "mean": 3.06, "tensor": [[3.0, -0.42, 0.17], [0.32, 3.15, 0.26], [-0.37, -0.16, 3.02]]}, {"site": "O1", "mean": -1.77, "tensor": [[-1.68, 0.58, 0.22], [0.49, -2.26, -0.46], [0.31, -0.42, -1.36]]}, {"site": "O2", "mean": -1.73, "tensor": [[-2.35, 0.18, -0.46], [0.07, -1.42, 0.14], [-0.42, 0.21, -1.43]]}, {"site": "O3", "mean": -1.75, "tensor": [[-1.3, -0.04, 0.07], [-0.09, -1.25, -0.07], [0.17, 0.05, -2.69]]}, {"site": "O4", "mean": -1.7, "tensor": [[-1.76, -0.47, -0.01], [-0.62, -1.98, -0.27], [-0.17, -0.37, -1.36]]}]}, "structure": {"cell": {"a": 8.723, "c": 8.241}, "sites": [["Na", "2a", 0, 0, 0], ["Na", "2b", "1/3", "2/3", 0.0095], ["Na", "2b", "1/3", "2/3", 0.5866], ["Ga", "6c", 0.0288, 0.343, 0.3234], ["Si", "6c", 0.0257, 0.342, 0.7085], ["O", "6c", 0.0881, 0.5345, 0.7914], ["O", "6c", 0.1048, 0.2376, 0.8111], ["O", "6c", 0.1171, 0.3811, 0.5296], ["O", "6c", 0.1885, 0.7785, 0.1921]], "relaxed_in": "r²SCAN", "starting_structure": "a calculated one from the Materials Project"}, "ground_state": {"method": "r²SCAN", "program": "dft", "energy_above_hull_meV_per_atom": 0, "magnetic_order": "none"}, "run_times": {"this_property": ["HSE06 single point (42 atoms, 2×2×2 k-mesh): 23 s on 16 vCPUs (Intel Xeon).", "HSE06 DFPT permittivity and Born charges with their ground state (42 atoms, 2×2×2 k-mesh, further k-points of its own for the field's response): 68 s on 32 vCPUs (Intel Xeon).", "Together these used 42 vCPU-minutes."]}}